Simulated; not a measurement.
{"material": "amorphous SiO₂/largely crystalline HfO₂ with an oxide layer of Ce, at 3.6×10¹⁴ cations/cm²", "family": "thinner and thicker dipole layers between amorphous silica and largely crystalline hafnia", "design": {"dopant": "Ce", "codopant": null, "share": 50, "cations": 4}, "added_cations_1e14_per_cm2": {"Ce": 3.63}, "method": "Learned potentials made this structure. NEP89 quenched the two films, and PET-MAD relaxed them, and then, with every mass set to 25 u, melted the middle of the stack at 5000 K, held it at 3200 K for 4.5 ps, cooled it to 1400 K in 9 ps and then to 100 K, and relaxed it. r²SCAN at 500 eV (PAW, Γ point, dipole correction) then relaxed it for up to 12 steps, towards 0.12 eV/Å. Atoms tagged 0 stayed where the potentials put them, and those tagged 2 moved as one body. The undoped stacks' and crystalline oxides' values were calculated beforehand in the DFT code, with the same PAW files. A threshold shift is the vacuum step of a blank, which is the same stack with a layer of HfO₂, less this stack's. The blank's layer has as many cations as this one. What HSE06 adds to the blank is taken from a blank with eight. No cell was tested for whether bonds still join the silica to the hafnia.", "check_against_measurements": "At this dose the method failed its check. With La, Al and Y, mean shifts from the blank were 0.165 V off, where predicting no shift gives 0.166, though the three came out in the measured order. From the stack with no layer, which wasn't the check's zero, they were 0.05 V off. The measured values were interpolated or scaled from other doses, and the other elements and quantities are unchecked at this one. No measured shift was compared for Ce.", "limits": "There is no silicon channel, gate metal or fixed charge, and the layer was put at the interface by hand. The potentials have no explicit long-range electrostatics. PET-MAD's energies favour large dipoles more than r²SCAN's do, so it probably exaggerates differences between layers. The slab's free faces can set its gap. The melt's height is fixed by an assumed volume for each oxide, which the added thickness mostly repeats.", "note": "This is one small glass. Its step scatters from glass to glass by 0.6 to 1.2 V, depending on the layer, so only the mean of many is a prediction. A state's shares are as the DFT code divides it among the atoms, and another division would give other shares.", "zero_of_the_shifts": "The blank only adds HfO₂ to HfO₂, which should shift nothing, yet its vacuum step lies 0.21 ± 0.05 V from that of the stack with no layer, for an unknown cause. So the zero of these shifts is unsure by about that much, and those from the blank were mostly more negative than the measured ones.", "threshold_shift_of_all_cells_V": {"mean": -0.343, "standard_error": 0.061, "cells": 125, "mean_from_the_stack_with_no_layer": -0.133}, "r2SCAN": {"vacuum_step_hafnia_less_silica_eV": -1.845, "slab_gap_eV": 1.239, "highest_filled_state_shares": {"O": 0.92, "Si": 0.0, "Hf": 0.07, "Ce": 0.01}, "lowest_empty_state_shares": {"O": 0.04, "Si": 0.0, "Hf": 0.0, "Ce": 0.96}, "threshold_shift_V": 1.554, "largest_force_left_eV_per_angstrom": 0.099, "dopants": {"Ce": {"effective_coordination_number": 5.22, "oxygen_bond_angstrom": 2.261, "share_of_its_oxygens_on_Si": 0.56, "share_of_its_oxygens_on_Hf": 0.5}}, "Si_O_Si_bridges": 40, "oxygens_on_one_Si": 16, "O_O_bonds": 0}, "structure_from_the_learned_potentials": {"cell_angstrom": [10.5, 10.5, 28.0], "elements": "O O O O Si O O Si O Si O Si O O O O O Si Si O O Si Si Si O Si O O O Si O O O Si Si O O O Si O Si O O Si O Si O O Si O O O O O Si O O O O O O Si O Si Si O O O Si O O Si O O Hf O O O O O Hf O Hf Hf O O O Hf Hf O Hf Hf O O Hf Hf O O O O O O O O O Hf O O Hf Hf O O O O O O O Hf O O O Hf Hf Hf O Hf Hf O O O Hf O O O Hf O O O Hf O Hf O Hf O O O O O O Ce O Ce O Ce O Ce", "tags": "111010101100111010101010011111110101000001110000000000011001110011110001112212122212112122222111111122121221212212112121112111222212211221112122111111111111", "positions_angstrom": [[2.803, 6.235, 11.596], [7.717, 8.042, 10.005], [8.392, 0.022, 12.2], [5.884, 2.443, 5.674], [9.147, 1.135, 13.097], [0.564, 1.267, 5.589], [6.075, 3.775, 13.827], [8.22, 1.629, 8.474], [9.166, 6.08, 9.305], [3.918, 5.399, 10.746], [4.979, 0.571, 7.439], [3.121, 4.092, 7.857], [4.87, 7.376, 15.482], [9.45, 9.908, 16.479], [1.802, 7.923, 13.365], [8.508, 2.124, 5.434], [8.634, 8.342, 14.042], [9.2, 8.319, 6.051], [2.452, 7.453, 8.594], [8.0, 7.351, 5.445], [5.451, 0.718, 10.069], [5.835, 0.018, 8.692], [7.641, 7.261, 17.863], [1.862, 1.843, 8.951], [3.276, 1.653, 5.805], [4.801, 8.073, 9.954], [8.582, 2.24, 9.919], [3.386, 4.752, 9.345], [0.231, 6.625, 11.472], [1.49, 6.525, 12.541], [0.013, 4.217, 10.399], [1.372, 6.315, 9.132], [7.012, 6.582, 7.722], [0.066, 5.817, 10.045], [3.934, 6.487, 6.344], [3.156, 8.282, 9.783], [9.583, 1.3, 7.671], [5.411, 6.386, 5.649], [4.66, 1.943, 6.624], [0.157, 7.94, 5.402], [6.974, 6.236, 6.121], [7.957, 5.736, 14.838], [3.139, 1.826, 9.974], [9.981, 2.691, 10.634], [1.915, 0.639, 7.859], [9.534, 1.0, 6.067], [1.792, 3.168, 7.989], [2.84, 7.321, 5.484], [8.152, 7.243, 8.682], [7.395, 0.229, 8.286], [2.162, 9.77, 5.598], [4.149, 7.168, 7.785], [7.429, 4.682, 5.802], [3.195, 5.057, 6.569], [1.643, 8.293, 5.981], [7.792, 8.504, 18.889], [3.391, 10.41, 11.811], [9.048, 9.944, 5.8], [7.467, 2.858, 7.716], [9.726, 2.389, 12.213], [4.44, 4.309, 11.805], [4.728, 3.254, 13.025], [4.41, 3.12, 7.713], [1.981, 0.748, 6.214], [4.165, 1.076, 11.012], [0.612, 1.749, 9.964], [5.547, 8.936, 8.8], [3.564, 2.794, 14.148], [7.337, 3.072, 6.108], [9.196, 7.953, 7.654], [1.437, 8.235, 7.578], [8.694, 7.132, 15.126], [2.614, 3.076, 16.549], [0.392, 8.551, 18.809], [2.247, 0.542, 22.17], [0.494, 6.94, 22.594], [5.04, 6.479, 10.253], [2.25, 9.789, 20.586], [5.936, 4.408, 16.451], [5.748, 9.796, 20.583], [9.246, 0.543, 22.168], [5.747, 7.269, 20.783], [9.32, 4.244, 18.394], [5.747, 0.546, 22.167], [8.893, 6.235, 17.917], [8.734, 3.426, 16.671], [5.747, 2.019, 20.777], [2.081, 10.029, 18.369], [7.498, 8.383, 21.066], [7.498, 4.5, 22.539], [5.746, 5.795, 22.171], [0.498, 3.128, 21.068], [3.998, 4.5, 22.543], [0.511, 3.206, 18.89], [5.574, 4.599, 18.43], [2.41, 4.458, 14.896], [3.933, 5.355, 14.267], [3.339, 10.283, 14.659], [10.234, 7.216, 15.657], [6.129, 9.679, 13.864], [0.497, 4.498, 22.54], [9.248, 7.264, 20.774], [4.034, 8.839, 18.98], [7.5, 6.943, 22.593], [0.646, 5.596, 18.757], [7.498, 3.132, 21.066], [2.247, 7.261, 20.78], [1.219, 5.261, 13.528], [3.996, 8.381, 21.07], [3.593, 1.383, 15.941], [7.497, 9.75, 22.541], [0.496, 9.748, 22.537], [1.791, 0.353, 16.483], [2.247, 2.011, 20.779], [7.719, 7.81, 16.321], [3.81, 5.79, 18.18], [3.995, 6.941, 22.598], [5.577, 10.453, 18.583], [9.248, 2.014, 20.779], [4.044, 3.366, 18.947], [3.838, 0.764, 17.957], [2.225, 4.276, 18.285], [3.996, 3.132, 21.068], [7.153, 3.041, 15.53], [4.941, 1.915, 12.167], [0.642, 6.998, 17.441], [2.246, 5.792, 22.172], [5.746, 4.547, 20.585], [3.996, 1.691, 22.594], [3.998, 9.75, 22.543], [5.843, 5.886, 14.56], [7.496, 1.693, 22.592], [9.244, 9.792, 20.583], [2.291, 8.251, 17.062], [4.292, 7.576, 17.34], [9.248, 4.541, 20.582], [0.497, 1.69, 22.598], [7.411, 3.683, 18.964], [9.289, 10.191, 18.469], [6.201, 7.028, 13.034], [9.247, 5.794, 22.166], [7.454, 0.585, 18.233], [0.498, 8.378, 21.065], [2.249, 4.54, 20.587], [0.482, 0.593, 18.786], [6.186, 6.606, 18.106], [5.778, 1.561, 15.966], [10.466, 0.448, 13.809], [5.65, 9.291, 17.035], [0.824, 9.552, 15.013], [8.154, 1.607, 14.343], [4.034, 8.915, 13.22], [1.776, 5.471, 16.534], [7.444, 8.58, 12.104], [5.283, 8.768, 11.344], [7.228, 10.084, 15.531]]}, "structure_after_r2SCAN": {"cell_angstrom": [10.5, 10.5, 28.0], "elements": "O O O O Si O O Si O Si O Si O O O O O Si Si O O Si Si Si O Si O O O Si O O O Si Si O O O Si O Si O O Si O Si O O Si O O O O O Si O O O O O O Si O Si Si O O O Si O O Si O O Hf O O O O O Hf O Hf Hf O O O Hf Hf O Hf Hf O O Hf Hf O O O O O O O O O Hf O O Hf Hf O O O O O O O Hf O O O Hf Hf Hf O Hf Hf O O O Hf O O O Hf O O O Hf O Hf O Hf O O O O O O Ce O Ce O Ce O Ce", "tags": "111010101100111010101010011111110101000001110000000000011001110011110001112212122212112122222111111122121221212212112121112111222212211221112122111111111111", "positions_angstrom": [[2.842, 6.275, 11.551], [7.71, 8.108, 9.948], [8.413, 0.157, 12.11], [5.884, 2.443, 5.674], [9.182, 1.253, 13.0], [0.564, 1.267, 5.589], [6.126, 3.855, 13.715], [8.22, 1.629, 8.474], [9.148, 6.098, 9.327], [3.944, 5.433, 10.692], [4.979, 0.571, 7.439], [3.121, 4.092, 7.857], [4.861, 7.5, 15.314], [9.502, 10.005, 16.303], [1.829, 7.992, 13.274], [8.508, 2.124, 5.434], [8.724, 8.469, 13.869], [9.2, 8.319, 6.051], [2.465, 7.458, 8.57], [8.0, 7.351, 5.445], [5.458, 0.712, 10.068], [5.835, 0.018, 8.692], [7.675, 7.425, 17.665], [1.862, 1.843, 8.951], [3.276, 1.653, 5.805], [4.802, 8.085, 9.897], [8.592, 2.273, 9.903], [3.387, 4.781, 9.32], [0.259, 6.705, 11.399], [1.514, 6.593, 12.456], [0.057, 4.258, 10.333], [1.387, 6.315, 9.088], [7.012, 6.582, 7.722], [0.084, 5.855, 10.0], [3.934, 6.487, 6.344], [3.158, 8.297, 9.759], [9.583, 1.3, 7.671], [5.411, 6.386, 5.649], [4.66, 1.943, 6.624], [0.157, 7.94, 5.402], [6.974, 6.236, 6.121], [8.023, 5.858, 14.634], [3.146, 1.84, 9.967], [9.995, 2.754, 10.579], [1.915, 0.639, 7.859], [9.534, 1.0, 6.067], [1.792, 3.168, 7.989], [2.84, 7.321, 5.484], [8.152, 7.243, 8.682], [7.395, 0.229, 8.286], [2.162, 9.77, 5.598], [4.149, 7.168, 7.785], [7.429, 4.682, 5.802], [3.195, 5.057, 6.569], [1.643, 8.293, 5.981], [7.827, 8.679, 18.674], [3.403, 10.431, 11.804], [9.048, 9.944, 5.8], [7.467, 2.858, 7.716], [9.737, 2.534, 12.169], [4.484, 4.334, 11.719], [4.784, 3.301, 12.93], [4.41, 3.12, 7.713], [1.981, 0.748, 6.214], [4.172, 1.091, 10.995], [0.615, 1.764, 9.968], [5.551, 8.938, 8.748], [3.606, 2.88, 14.041], [7.337, 3.072, 6.108], [9.196, 7.953, 7.654], [1.437, 8.235, 7.578], [8.755, 7.247, 14.938], [2.632, 3.196, 16.411], [0.438, 8.731, 18.621], [2.284, 0.732, 21.968], [0.531, 7.13, 22.393], [5.07, 6.505, 10.21], [2.287, 9.978, 20.384], [6.008, 4.569, 16.282], [5.785, 9.986, 20.381], [9.283, 0.733, 21.966], [5.784, 7.459, 20.582], [9.358, 4.421, 18.204], [5.784, 0.736, 21.965], [8.932, 6.41, 17.736], [8.808, 3.589, 16.482], [5.784, 2.209, 20.575], [2.118, 10.19, 18.189], [7.535, 8.572, 20.864], [7.535, 4.69, 22.338], [5.784, 5.985, 21.97], [0.536, 3.318, 20.866], [4.035, 4.689, 22.341], [0.543, 3.381, 18.695], [5.613, 4.773, 18.254], [2.436, 4.561, 14.777], [3.969, 5.447, 14.154], [3.393, 10.338, 14.585], [10.283, 7.343, 15.49], [6.182, 9.782, 13.748], [0.534, 4.688, 22.338], [9.285, 7.454, 20.572], [4.069, 9.011, 18.785], [7.537, 7.132, 22.392], [0.68, 5.769, 18.592], [7.535, 3.322, 20.864], [2.284, 7.451, 20.578], [1.212, 5.343, 13.444], [4.033, 8.57, 20.868], [3.627, 1.509, 15.773], [7.534, 9.94, 22.34], [0.533, 9.938, 22.335], [1.789, 0.504, 16.29], [2.284, 2.201, 20.577], [7.74, 7.924, 16.106], [3.853, 5.964, 18.031], [4.032, 7.131, 22.396], [5.626, 10.609, 18.368], [9.285, 2.204, 20.577], [4.089, 3.535, 18.749], [3.871, 0.902, 17.772], [2.266, 4.433, 18.113], [4.034, 3.322, 20.866], [7.198, 3.151, 15.407], [4.989, 1.933, 12.126], [0.687, 7.148, 17.278], [2.284, 5.982, 21.97], [5.784, 4.737, 20.383], [4.033, 1.881, 22.392], [4.035, 9.939, 22.342], [5.876, 5.979, 14.451], [7.533, 1.883, 22.39], [9.282, 9.982, 20.382], [2.323, 8.423, 16.87], [4.314, 7.73, 17.177], [9.285, 4.731, 20.38], [0.534, 1.879, 22.396], [7.449, 3.851, 18.768], [9.345, 10.357, 18.286], [6.181, 7.149, 12.953], [9.284, 5.984, 21.964], [7.51, 0.74, 17.987], [0.535, 8.567, 20.864], [2.286, 4.73, 20.385], [0.526, 0.772, 18.576], [6.225, 6.77, 17.92], [5.822, 1.675, 15.848], [10.506, 0.555, 13.677], [5.708, 9.417, 16.85], [0.901, 9.649, 14.851], [8.197, 1.698, 14.258], [4.106, 8.905, 13.174], [1.843, 5.635, 16.382], [7.457, 8.704, 11.985], [5.285, 8.813, 11.268], [7.308, 10.201, 15.377]]}, "run_times": ["melt and quench of 2 cells with the learned potential PET-MAD, 64 runs (156 atoms): 2,606 to 5,207 s each on 4 vCPUs (AMD EPYC, Intel Xeon).", "r²SCAN relaxation, 128 runs (156 atoms): 310 to 4,120 s each on 16 vCPUs (AMD EPYC, Intel Xeon).", "HSE06 single point, 4 runs (156 atoms): 414 to 1,351 s each on 16 vCPUs (AMD EPYC)."]}